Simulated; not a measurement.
{"formula": "GaAl3O6", "space_group": "P-1", "property": "point defect", "of": {"defect": "Ga on Al's site", "site": ["Al", "2i", 0.2035, 0.7043, 0.1822]}, "method": {"name": "DD-RSH-CAM supercell at one k-point, with the atoms relaxed from where r²SCAN left them after a search in PBEsol, and corrected for its size, with r²SCAN's changes of energy in a larger supercell of 240 atoms", "program": "VASP 6.6.1, with our DFT code for the band gap and the permittivities, and pydefect 0.10.1 for the correction", "known_error": "This sort of defect wasn't checked systematically, but donors' levels deeper than 0.1 eV were 0.4 eV from measured ones on average, and anion vacancies' 0.2 eV; those tests had no larger supercell and no relaxation in the hybrid."}, "notes": ["An electron that might trap itself beside it wasn't sought. An element's sites are numbered in the order in which the structure lists them.", "The remaining notes are on the crystal's structure and ground state.", "The gap in r²SCAN is typically 20 to 30% too narrow, by our tests."], "caution": "Some of these results are doubtful; see the notes after them.", "structure": {"cell": {"a": 5.67, "b": 5.864, "c": 6.13, "alpha": 76.17, "beta": 76.28, "gamma": 89.99}, "sites": [["Ga", "2i", 0.2041, 0.2051, 0.181], ["Al", "2i", 0.2035, 0.7043, 0.1822], ["Al", "2i", 0.3173, 0.0799, 0.6822], ["Al", "2i", 0.3179, 0.579, 0.6813], ["O", "2i", 0.1093, 0.3299, 0.6803], ["O", "2i", 0.1165, 0.8329, 0.6678], ["O", "2i", 0.2577, 0.5078, 0.003], ["O", "2i", 0.2586, 0.9907, 0.0034], ["O", "2i", 0.433, 0.6613, 0.3453], ["O", "2i", 0.4389, 0.1643, 0.3518]], "relaxed_in": "r²SCAN", "starting_structure": "an ordered model of a disordered alloy, made by putting other elements into a structure from the Materials Project or the Crystallography Open Database and relaxing it with the learned potential PET-OMat"}, "values": {"stable_charges": null, "transition_levels": null}, "ground_state": {"method": "r²SCAN", "program": "our DFT code", "energy_above_hull_meV_per_atom": 12, "magnetic_order": "none"}, "notes_on_the_results": {"notes": ["Charges from +2 to −2 were calculated, in a supercell of 120 atoms whose images lie 10.2 Å apart. There, at one mean-value k-point, away from Γ, VASP relaxed 115 defect structures with PBEsol, and then, with r²SCAN, the best at each charge that the defect held. A relaxation stops, often at its first step in the second functional, once it is predicted to gain under 4 meV more in the first or 8 meV in the second, and that gain is counted. One that runs out of steps may have up to 50 meV left. The size correction (after Kumagai and Oba) uses a static permittivity of 8.2 to 9.6 by axis. Each of three sites of Al had its own search through the charges. The numbers here are for the site Al1, on which the defect costs least in r²SCAN, to within 0.1 eV, in mid-gap.", "VASP then relaxed the perfect cell and three of the defect's structures in DD-RSH-CAM, on the same lattice. The perfect cell's atoms moved by up to 0.04 Å, which gained 0.17 eV, and the defect's structures were given the same moves beforehand. The valence-band top is the perfect cell's highest level, moved by r²SCAN's step from its k-point to the true top. The gap of 7.81 eV is DD-RSH-CAM's by our DFT code on r²SCAN's structure, plus the 0.06 eV by which relaxing widened it at the cell's k-point. DD-RSH-CAM's share of exact exchange falls from 100% at short range to 32% at long range, which is the inverse of the crystal's electronic permittivity, and is half way between at 0.3 Å.", "With r²SCAN, VASP also relaxed the states that are stable or nearly so in a larger supercell, of 240 atoms whose images lie 14.1 Å apart, and corrected them likewise. That changed their energies by −0.01 eV at +1 and −0.01 eV at 0. DD-RSH-CAM wasn't run in that cell, and its energies at those charges are given the same changes.", "Its levels in DD-RSH-CAM aren't settled, since not every run finished soundly.", "Counting from the valence-band top, the study from r²SCAN's energies, in HSE06's gap of 5.8 eV, has (+1/0) at 0.73 eV. That puts (+1/0) 5.03 eV below HSE06's conduction-band bottom. That study's energy at a charge of +1 isn't plain r²SCAN's, whose self-interaction tends to spread a carrier. The trapped hole's energy is taken from its orbital, as calculated in the same structure without that carrier. Not all of that study's levels are settled.", "These further numbers aren't settled. By DD-RSH-CAM's own states, at +2 and 0, (+2/0) lies 0.57 eV above the valence-band top."]}, "run_times": {"this_property": ["Our DFT code, r²SCAN DFPT permittivity and Born charges with their ground state (20 atoms, 48 k-points, further k-points of its own for the field's response): 11 s on 16 vCPUs (AMD EPYC).", "Our DFT code, RPA@r²SCAN dielectric matrix at one q-point with its ground state (20 atoms, 4 k-points, 801 empty bands, 150 eV screening cutoff): 9 s on 16 vCPUs (AMD EPYC).", "Our DFT code, DD-RSH-CAM single point (20 atoms, 36 k-points): 37 s on 16 vCPUs (AMD EPYC).", "Our DFT code, DD-RSH-CAM's screened stand-in single point with band energies (20 atoms, 36 k-points, bands at 6 k-points): 1.8 min on 16 vCPUs (Intel Xeon).", "Our DFT code, r²SCAN single point (20 atoms, 48 k-points): 9 s on 4 vCPUs (Intel Xeon 6975P-C).", "Our DFT code, HSE06 single point with band energies (20 atoms, 36 k-points, bands at 6 k-points): 82 s on 16 vCPUs (AMD EPYC).", "Our DFT code, r²SCAN single point with band energies (20 atoms, 100 k-points, bands at 4 k-points): 10 s on 4 vCPUs (AMD EPYC 9R45).", "Our DFT code, r²SCAN DFPT Γ-point phonons, permittivity and Born charges with their ground state (20 atoms, 48 k-points, further k-points of its own for the field's response): 4 s on one H100 GPU.", "pydefect, finite-size charge corrections, 134 runs: 2 to 7 s each on 4 vCPUs, summing to 5.9 min.", "Its runs, timed or not, include those on the perfect crystal, and the semilocal search for the defect's structures."]}}